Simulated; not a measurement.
{"material": "amorphous Si₆₄Mg₂₇Ti₉ oxide", "family": "silicate glasses and oxynitrides", "design": {"base": "Si", "second": "Mg", "second_percent": 27, "third": "Ti", "third_percent": 9, "fourth": null, "fourth_percent": 0, "nitrogen": 0}, "nominal_atomic_percent": {"Mg": 9.89, "O": 63.37, "Si": 23.44, "Ti": 3.3}, "method": "One cell of this glass, which learned potentials quenched from the melt and DFT then relaxed. One cell's values scatter about the glass's. Springs kept the hot anions from pairing. So fast a quench leaves more disorder than a real glass has, and the composition may really crystallise or unmix. VASP then calculated the cells in r²SCAN+rVV10 at one k-point, without spin. A cell counts as relaxed if no force is over 0.15 eV/Å. A learned potential proposes how the ions follow a strain or a field, and directions in which it slides are pinned. That can leave one cell's modulus a fifth too high. The moduli are Voigt's averages, an upper bound. Neighbours are counted within 1.32 times the cation's usual distance to its three nearest anions, and their means are over the cations. The mean bond length averages each kind of bond's median. The formation energy is from the elements' crystals and molecules, whose runs had their own cutoff and k-meshes, with no correction. The electrons' responses are plain r²SCAN's. The spectrum is of independent electrons on a finer mesh, with the empty bands raised by HSE06's shift. Tauc's line is fitted where α is 30,000 to 100,000 per cm, and no gap is given where it ends well below the cells' lowest transitions. The index is at 633 nm, from ε∞ in a finite field, with that spectrum's dispersion.", "check_against_measurements": {"summary": "Against measurements on dense films and bulk glasses of oxides and oxynitrides, this method's mean error, and its root-mean-square error in a change, were: density 1% low and 5% (45 cases); Young's modulus 18% low and 21% (29 cases); index 1% high and 3% (34 cases); dielectric constant κ 3% low and 37% (76 cases); Tauc gap 13% low and 23% (31 cases, and 1 with no value). Over amorphous materials of all sorts, they were 1% high and 2% for 50 bond lengths, and 1% high and 13% for 53 coordination numbers. No formation energy or thermal conductivity was compared.", "properties": {"density": {"bar": "met", "least_change_taken_as_resolved": "12%"}, "Young's modulus": {"bar": "missed, with an error in a change of 21% (23% among films), against a bar of 11% and 64% for predicting no change", "least_change_taken_as_resolved": "26%"}, "refractive index": {"bar": "missed, with an error in a change of 4.1% among films, against a bar of 3.5% and 19% for predicting no change", "least_change_taken_as_resolved": "7%"}, "dielectric constant κ": {"bar": "missed, with an error in a change of 37% (45% among films), against a bar of 15% and 90% for predicting no change", "least_change_taken_as_resolved": "57%"}, "Tauc gap": {"bar": "missed, with an error in a change of 23%, against a bar of 9% and 39% for predicting no change", "least_change_taken_as_resolved": "26%"}, "mean bond length": {"bar": "missed, with an error in a change of 2.7% among films, against a bar of 2% and 22% for predicting no change", "least_change_taken_as_resolved": "4%"}, "mean coordination number": {"bar": "missed, with an error in a change of 13% (15% among films), against a bar of 10% and 69% for predicting no change", "least_change_taken_as_resolved": "17%"}}}, "atoms_in_the_cell": {"Mg": 10, "O": 64, "Si": 24, "Ti": 3}, "density_g_per_cm3": 2.684, "youngs_modulus_gpa": 71.087, "mean_coordination": 4.243, "mean_bond_length_angstrom": 1.762, "formation_energy_ev_per_atom": -2.985, "static_dielectric_constant": 6.315, "refractive_index": 1.606, "tauc_gap_ev": 4.133, "bulk_modulus_gpa": 56.263, "shear_modulus_gpa": 27.566, "electronic_dielectric_constant": 2.534, "hse06_gap_between_levels_at_gamma_ev": 4.102, "failures": [], "structure_from_the_learned_potential": {"cubic_cell_side_angstrom": 10.925, "positions_angstrom": {"Mg": [[1.609, 6.994, 0.328], [4.146, 5.259, 0.885], [2.651, 5.159, 8.691], [5.4, 3.542, 7.934], [10.005, 8.288, 1.715], [0.73, 6.459, 3.435], [3.529, 10.915, 10.746], [8.002, 2.415, 6.748], [6.879, 1.136, 9.239], [9.366, 4.51, 4.219]], "O": [[4.976, 1.074, 5.133], [8.759, 2.693, 4.95], [6.061, 5.43, 4.489], [3.074, 8.33, 2.426], [2.568, 8.673, 6.982], [3.809, 1.964, 7.306], [2.338, 5.607, 2.512], [6.111, 2.398, 1.211], [0.338, 7.148, 6.61], [0.743, 8.752, 0.608], [7.061, 7.799, 3.968], [10.459, 4.939, 7.516], [6.74, 6.598, 9.441], [5.272, 6.856, 2.239], [2.39, 0.941, 4.473], [7.374, 8.873, 10.453], [10.549, 10.402, 9.722], [9.984, 10.375, 1.327], [9.217, 4.764, 2.334], [0.082, 2.001, 3.962], [9.237, 7.383, 9.158], [6.153, 2.894, 9.561], [5.731, 0.027, 10.302], [2.123, 5.207, 6.805], [4.31, 0.994, 2.587], [5.912, 4.901, 0.418], [1.313, 2.518, 6.275], [1.431, 3.123, 1.67], [2.607, 4.473, 10.772], [10.11, 5.069, 10.53], [9.445, 0.133, 7.181], [6.353, 6.622, 6.862], [4.573, 10.314, 7.21], [8.81, 2.127, 8.618], [3.598, 7.049, 0.251], [1.593, 0.418, 0.362], [1.239, 6.482, 9.364], [5.048, 9.218, 1.01], [0.317, 9.67, 5.947], [3.858, 9.865, 4.291], [2.122, 3.165, 8.805], [9.755, 7.688, 3.61], [3.986, 3.647, 2.193], [8.398, 6.032, 5.315], [9.319, 0.044, 4.612], [0.042, 6.519, 1.548], [3.083, 9.752, 9.365], [8.488, 1.113, 10.837], [4.643, 5.282, 8.409], [8.564, 6.894, 0.699], [8.213, 3.594, 10.91], [8.838, 1.5, 2.542], [6.345, 1.402, 7.33], [4.423, 7.423, 4.588], [7.33, 10.422, 1.561], [1.34, 0.823, 8.09], [10.767, 2.306, 10.134], [1.807, 7.985, 4.6], [3.639, 1.96, 0.235], [8.736, 8.736, 5.819], [4.712, 7.954, 8.353], [6.908, 4.063, 6.658], [0.16, 5.197, 4.86], [2.279, 3.506, 4.125]], "Si": [[9.661, 5.628, 1.092], [4.944, 0.863, 6.742], [3.886, 0.52, 4.074], [0.431, 10.268, 0.248], [9.457, 1.554, 4.041], [9.671, 10.062, 5.914], [5.569, 6.603, 8.303], [6.385, 9.864, 0.336], [8.649, 0.413, 1.38], [3.702, 9.182, 8.052], [0.633, 5.493, 6.393], [4.552, 2.241, 1.564], [3.286, 8.404, 4.026], [5.732, 6.866, 3.808], [7.957, 7.388, 10.142], [1.254, 8.374, 6.141], [2.171, 2.141, 7.595], [6.559, 3.539, 0.065], [9.159, 2.522, 10.188], [4.264, 7.874, 1.418], [2.406, 4.027, 2.614], [6.916, 5.47, 5.897], [8.542, 7.603, 4.655], [1.481, 2.251, 4.698]], "Ti": [[1.902, 2.854, 10.822], [10.503, 6.033, 9.003], [10.528, 0.808, 8.584]]}}, "structure_relaxed_by_dft": {"cubic_cell_side_angstrom": 10.885, "positions_angstrom": {"Mg": [[1.596, 6.955, 0.308], [4.118, 5.238, 0.859], [2.637, 5.144, 8.659], [5.37, 3.52, 7.913], [9.984, 8.268, 1.715], [0.715, 6.439, 3.422], [3.525, 0.037, 10.692], [7.984, 2.422, 6.734], [6.878, 1.114, 9.2], [9.324, 4.488, 4.202]], "O": [[4.968, 1.072, 5.105], [8.728, 2.691, 4.939], [6.041, 5.372, 4.464], [3.053, 8.295, 2.406], [2.546, 8.644, 6.963], [3.804, 1.956, 7.281], [2.333, 5.605, 2.526], [6.105, 2.393, 1.215], [0.326, 7.1, 6.59], [0.757, 8.719, 0.607], [7.025, 7.749, 3.945], [10.438, 4.877, 7.482], [6.72, 6.58, 9.403], [5.239, 6.804, 2.219], [2.38, 0.914, 4.465], [7.364, 8.872, 10.395], [10.513, 10.352, 9.69], [9.956, 10.348, 1.323], [9.185, 4.743, 2.323], [0.086, 1.994, 3.941], [9.211, 7.37, 9.11], [6.153, 2.87, 9.522], [5.691, 0.045, 10.269], [2.143, 5.181, 6.766], [4.283, 0.983, 2.56], [5.884, 4.89, 0.407], [1.29, 2.496, 6.264], [1.428, 3.119, 1.69], [2.544, 4.498, 10.743], [10.091, 5.057, 10.473], [9.382, 0.129, 7.171], [6.309, 6.605, 6.827], [4.549, 10.271, 7.183], [8.812, 2.151, 8.577], [3.58, 7.019, 0.223], [1.597, 0.44, 0.377], [1.235, 6.476, 9.301], [5.046, 9.17, 1.017], [0.298, 9.632, 5.93], [3.861, 9.808, 4.274], [2.126, 3.157, 8.783], [9.725, 7.66, 3.606], [3.983, 3.65, 2.194], [8.368, 6.001, 5.305], [9.274, 0.042, 4.59], [0.045, 6.498, 1.536], [3.052, 9.731, 9.348], [8.465, 1.119, 10.779], [4.619, 5.256, 8.394], [8.529, 6.875, 0.692], [8.194, 3.603, 10.884], [8.805, 1.52, 2.523], [6.343, 1.384, 7.3], [4.39, 7.356, 4.569], [7.301, 10.396, 1.561], [1.341, 0.805, 8.07], [10.748, 2.308, 10.117], [1.786, 7.949, 4.584], [3.624, 1.997, 0.226], [8.673, 8.699, 5.814], [4.683, 7.93, 8.341], [6.88, 4.047, 6.659], [0.162, 5.159, 4.829], [2.307, 3.481, 4.138]], "Si": [[9.626, 5.607, 1.079], [4.938, 0.853, 6.713], [3.878, 0.502, 4.052], [0.445, 10.235, 0.251], [9.42, 1.553, 4.022], [9.612, 10.023, 5.898], [5.538, 6.58, 8.278], [6.359, 9.837, 0.335], [8.619, 0.425, 1.369], [3.674, 9.154, 8.035], [0.645, 5.446, 6.359], [4.542, 2.245, 1.558], [3.267, 8.355, 4.007], [5.701, 6.808, 3.785], [7.932, 7.378, 10.096], [1.236, 8.335, 6.123], [2.167, 2.129, 7.576], [6.541, 3.53, 0.064], [9.143, 2.542, 10.15], [4.242, 7.835, 1.4], [2.41, 4.024, 2.634], [6.881, 5.442, 5.88], [8.503, 7.566, 4.644], [1.481, 2.233, 4.687]], "Ti": [[1.86, 2.862, 10.797], [10.467, 6.016, 8.938], [10.491, 0.797, 8.553]]}}, "run_times": ["melt and quench on the learned potential PET-MAD-S 1.6 (with VASP's single points, to correct its pressure), 6 runs (101 atoms): 3,613 to 4,026 s each on 4 vCPUs (Intel Xeon).", "r²SCAN+rVV10 relaxation in VASP, 6 runs (101 atoms): 296 to 622 s each on 16 vCPUs (AMD EPYC, Intel Xeon).", "r²SCAN response to a field in VASP, 4 runs (101 atoms): 1,320 to 2,989 s each on 16 vCPUs (AMD EPYC).", "r²SCAN+rVV10 force constants in VASP, 4 runs (101 atoms): 428 to 834 s each on 16 vCPUs (AMD EPYC).", "r²SCAN+rVV10 elastic constants in VASP, 5 runs (101 atoms): 759 to 2,054 s each on 16 vCPUs (AMD EPYC, Intel Xeon).", "HSE06 levels in VASP, 4 runs (101 atoms): 115 to 197 s each on 16 vCPUs (AMD EPYC, Intel Xeon).", "r²SCAN optical spectrum in VASP, 4 runs (101 atoms): 465 to 563 s each on 16 vCPUs (AMD EPYC, Intel Xeon).", "r²SCAN+rVV10 elastic constants in VASP, with no result: 1,177 s on 16 vCPUs (AMD EPYC)."]}